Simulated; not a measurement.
{"formula": "Bi2SnTe4", "space_group": "R-3m", "property": "relaxed structure and formation energy", "method": {"name": "r²SCAN+rVV10", "program": "dft", "known_error": "On layered crystals in our tests, it missed measured formation enthalpies by 0.08 eV per atom and volumes by 1.9% on average. Its competing phases and elements may have used any of our builds. Put on one zero, their energies agreed within 0.13 meV per atom in nine of ten, but about one magnetic run in fifty ended in another state."}, "notes": ["A learned potential took the relaxation's first steps, and DFT finished it. No distortion of lower symmetry was looked for, except any that an order of spins or orbitals brings, so the crystal may be unstable against one.", "The hull is built from a list of measured and predicted phases of these elements, in the same method. Most of those were relaxed by a learned potential and then loosely by DFT, which in a few left the potential's cell as it was.", "Without spin–orbit coupling, which lowers free atoms of Tl, Pb, Bi and Po, the cohesive energy is too high.", "A label such as Te1 counts that element's sites, in the structure's order.", "The formation energy is relative to rhombohedral Bi, grey Sn and trigonal Te.", "Without spin–orbit coupling, the gap in r²SCAN+rVV10 of a compound of Pb, Bi or Po can be far wider than the real one, as it is in PbTe and Bi₂Te₃.", "With spin–orbit coupling a gap in r²SCAN+rVV10 is usually too narrow, so it needn't be nearer the real one than the gap without."], "caution": "Some of these results are doubtful; see the notes after them.", "values": {"formation_energy_eV_per_atom": -0.276, "energy_above_hull_meV_per_atom": 0, "cohesive_energy_eV_per_atom": 2.93, "band_gap_eV": 0.7, "gap_is_direct": false, "least_direct_gap_eV": 0.71, "density_g_per_cm3": 7.29, "volume_Å3_per_atom": 34.09, "magnetic_order": "none", "formation_energy_with_spin_orbit_eV_per_atom": -0.219, "band_gap_with_spin_orbit_eV": 0.0, "states_at_fermi_level_with_spin_orbit_per_eV_per_atom": null, "dimensions_of_bonding": 2, "is_polar": false, "nearest_neighbours_Å": {"Bi–Te": 3.06, "Sn–Te": 3.15}, "neighbours": {"Bi": "6 Te (3 at 3.06 and 3 at 3.27 Å) [BiTe₆ octahedron, angles 85 to 92°]", "Sn": "6 Te at 3.15 Å [SnTe₆ octahedron]", "Te1": "3 Bi at 3.06 Å", "Te2": "3 Sn at 3.15 Å and 3 Bi at 3.27 Å"}, "lowest_mixture_of_other_formulas": [{"formula": "Bi4SnTe7", "space_group": "P-3m1", "share_of_atoms": 0.857, "formation_energy_eV_per_atom": -0.274, "structure_is_from": "the Materials Project"}, {"formula": "SnTe", "space_group": "Fm-3m", "share_of_atoms": 0.143, "formation_energy_eV_per_atom": -0.283, "structure_is_from": "the Materials Project"}], "energy_above_that_mixture_meV_per_atom": 0}, "measured": ["Measured: density 7.49 g/cm³ (trigonal, calculated from lattice parameters).", "Measured: formation enthalpy -170.5 kJ/mol (298 K, EMF)."], "structure": {"cell": {"a": 4.416, "c": 42.382}, "sites": [["Bi", "6c", 0, 0, 0.4253], ["Sn", "3a", 0, 0, 0], ["Te", "6c", 0, 0, 0.132], ["Te", "6c", 0, 0, 0.2897]], "relaxed_in": "r²SCAN+rVV10", "before_relaxation": {"source": "a calculated one from the Materials Project", "space_group": "R-3m", "cell": {"a": 4.439, "c": 43.366}, "sites": [["Bi", "6c", 0, 0, 0.4237], ["Sn", "3a", 0, 0, 0], ["Te", "6c", 0, 0, 0.1294], ["Te", "6c", 0, 0, 0.2905]]}}, "notes_on_the_results": {"notes": ["The values with spin–orbit coupling rest on a further run, with no atom moved. All the others leave it out. In our tests on four compounds of Pb, formation energies lay 0.12 eV per atom below measured enthalpies on average without the coupling, and 0.03 below with it. Its states at the Fermi level have no value with spin–orbit coupling, since the mesh of k-points doesn't resolve so few.", "With a gap as narrow as this crystal's, r²SCAN+rVV10 can put the wrong valley lowest, as it does in Ge.", "Through its 6 Te, Bi shares edges with 6 Bi and 3 Sn, and corners with 3 Sn. Through its 6 Te, Sn shares edges with 6 Bi and 6 Sn, and corners with 6 Bi.", "The strongest bonds, judged by their lengths, form layers, and the shortest contact between those is Te–Te at 3.89 Å.", "Learned potentials relaxed some other structures of this formula and put them higher, and DFT didn't calculate them, so one may still be lower.", "No moments survive from a start with parallel spins.", "The band gap is indirect, from a point near k = (0.16, 0, 0.73) to the zone-boundary point k = (0, 0, 1.5). At their nearest, the two edges' k-points lie 0.28 Å⁻¹ apart. The least direct gap lies at the zone-boundary point k = (0, 0, 1.5). Here k is in the reciprocal axes of the conventional cell.", "With spin–orbit coupling it has no gap, as the valence and conduction bands overlap by at least 0.04 eV."]}, "run_times": {"relaxation_and_ground_state": ["The learned potential PET-MAD, first guess at the structure, which DFT may not use (7 atoms): 14 s on 4 vCPUs (AMD EPYC).", "r²SCAN+rVV10 single point, 2 runs (7 atoms): 5 s (64 k-points) and 7 s (49 k-points, spin-polarised) on 4 vCPUs (Intel Xeon 6975P-C).", "r²SCAN+rVV10 relaxation, 2 runs (7 atoms): 15 s (196 k-points, 7 steps) and 33 s (100 k-points, 8 steps) on 4 vCPUs.", "r²SCAN+rVV10 single point with band energies, 2 runs (7 atoms, 98 k-points): 10 s (bands at 61 k-points) and 24 s (bands at 35 k-points) on 4 vCPUs.", "r²SCAN+rVV10+SOC single point with band energies (7 atoms, 64 k-points, bands at 9 k-points): 3 s on one H100 GPU.", "r²SCAN+rVV10+SOC single point with density of states (7 atoms, 100 k-points, 800-point k-mesh for the density of states): 80 s on 16 vCPUs (AMD EPYC).", "Together these used 29 vCPU-minutes and 3 s of an H100."]}}